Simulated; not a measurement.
{"formula": "Li2PbGeS4", "space_group": "I-42m", "property": "the band gap in LAK, TASK, mTASK or HLE17, semilocal stand-ins for a hybrid", "method": {"name": "a meta-GGA made for gaps, starting from the crystal as relaxed in r²SCAN", "program": "VASP 6.6.1", "settings": {"functional": "LAK"}, "run_in": "LAK", "in_general": "Each meta-GGA is self-consistent on the ground state's structure and magnetic order, without spin–orbit coupling. In our tests against measured gaps, mean errors for s–p semiconductors and wide-gap insulators were: TASK +0.1 and −0.5 eV, mTASK +0.4 and +0.5, LAK −0.2 and −2.4, HLE17 −0.3 and −1.7, and r²SCAN −0.6 and −2.5. All were low for oxides with empty d shells, and TASK averaged −0.7 in oxides and fluorides. VASP gives the levels, and our own scripts find the band edges. Any check in GPAW calls Libxc through a wrapper of our own for LAK and HLE17, and makes some of its PAW files afresh."}, "structure": {"cell": {"a": 6.523, "c": 7.871}, "sites": [["Li", "4d", 0, 0.5, 0.25], ["Pb", "2a", 0, 0, 0], ["Ge", "2b", 0, 0, 0.5], ["S", "8i", 0.197, 0.197, 0.3388]], "relaxed_in": "r²SCAN", "starting_structure": "a measured one from the Crystallography Open Database"}, "values": {"band_gap_in_LAK_in_eV": 2.98, "excess_of_the_least_direct_gap_over_the_band_gap_in_LAK_in_eV": 0.05}, "notes_on_the_results": {"notes": ["Band gap in LAK, by VASP, on the structure that r²SCAN gave: 2.98 eV, indirect, from the zone-boundary point k = (0.5, 0, 0.5) to a point near k = (0.71, 0, 0.12). The least direct gap is 3.03 eV, at a point near k = (0.69, 0, 0.16). Here k is in the reciprocal axes of the conventional cell.", "Band gap in r²SCAN itself, by our DFT code in the ground state: 2.64 eV, indirect, from the zone-boundary point k = (0.5, 0, 0.5) to a point near k = (0.29, 0.29, 0.57)."]}, "run_times": {"this_calculation": ["VASP, LAK ground state and band-edge search (8 atoms, 75 k-points): 2.1 min on 16 vCPUs (Intel Xeon)."]}}